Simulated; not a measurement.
{"formula": "YMnIr", "space_group": "Imma", "property": "relaxed structure and formation energy", "method": {"name": "r²SCAN", "program": "dft", "known_error": "On magnetic metals in our tests, it missed measured formation enthalpies by 0.08 eV per atom and volumes by 2% on average. Its competing phases and elements may have used one too. Put on one zero, their energies agreed within 0.13 meV per atom in nine of ten, but about one magnetic run in fifty ended in another state."}, "notes": ["A learned potential took the relaxation's first steps, and DFT finished it. No distortion of lower symmetry was looked for, except any that an order of spins or orbitals brings, so the crystal may be unstable against one.", "The values with spin–orbit coupling rest on a further run, with no atom moved and the spins started along c. All the others leave it out.", "The hull is built from a list of measured and predicted phases of these elements, in the same method. Most of those were relaxed by a learned potential and then loosely by DFT, which in a few left the potential's cell as it was.", "In our tests the cohesive energies of 22 transition metals missed by 0.4 eV per atom on average, and a compound carries its elements' errors in proportion.", "The states at the Fermi level are averaged over about 0.1 eV.", "Our list of phases has no other structure of this formula, so none was compared.", "r²SCAN can give a metal moments that are too large, or that the real one lacks, and can choose the wrong order.", "r²SCAN's large moments on Mn made several metals' volumes over 5% too large in our tests."], "values": {"formation_energy_eV_per_atom": -0.672, "energy_above_hull_meV_per_atom": 0, "cohesive_energy_eV_per_atom": 5.5, "band_gap_eV": 0.0, "states_at_fermi_level_per_eV_per_atom": 0.63, "unenhanced_sommerfeld_coefficient_mJ_per_K2_per_mol_of_atoms": 1.48, "density_g_per_cm3": 10.36, "volume_Å3_per_atom": 17.95, "magnetic_order": "antiferromagnetic", "kind_of_order_is_decided_in_this_method": true, "net_moment_μB_per_formula_unit": 0.0, "formation_energy_with_spin_orbit_eV_per_atom": -0.672, "band_gap_with_spin_orbit_eV": 0.0, "states_at_fermi_level_with_spin_orbit_per_eV_per_atom": 0.62, "dimensions_of_bonding": 3, "is_polar": false, "nearest_neighbours_Å": {"Mn–Mn": 2.57, "Mn–Ir": 2.67, "Y–Ir": 3.08}, "neighbours": {"Y": "6 Ir (4 at 3.08 and 2 at 3.12 Å), 6 Mn (2 at 3.09 and 4 at 3.23 Å) and 4 Y (2 at 3.16 and 2 at 3.39 Å)", "Mn": "2 Mn at 2.57 Å, 4 Ir at 2.67 Å and 6 Y (2 at 3.09 and 4 at 3.23 Å) [icosahedron]", "Ir": "4 Mn at 2.67 Å, 2 Ir at 2.81 Å and 6 Y (4 at 3.08 and 2 at 3.12 Å) [icosahedron]"}, "lowest_mixture_of_other_formulas": [{"formula": "Y2MnIr2", "space_group": "Immm", "share_of_atoms": 0.833, "formation_energy_eV_per_atom": -0.789, "structure_is_from": "Alexandria"}, {"formula": "Mn", "share_of_atoms": 0.167}], "energy_above_that_mixture_meV_per_atom": -14}, "structure": {"cell": {"a": 5.133, "b": 5.625, "c": 7.461}, "sites": [["Y", "4e", 0, 0.25, 0.6268], ["Mn", "4c", 0.25, 0.25, 0.25], ["Ir", "4a", 0, 0, 0]], "relaxed_in": "r²SCAN", "before_relaxation": {"source": "a calculated one, made by putting other elements into a structure from the Materials Project or the Crystallography Open Database and relaxing it with the learned potential PET-OMat", "space_group": "Imma", "cell": {"a": 5.224, "b": 5.52, "c": 7.272}, "sites": [["Y", "4e", 0, 0.25, 0.6252], ["Mn", "4c", 0.25, 0.25, 0.25], ["Ir", "4a", 0, 0, 0]]}}, "notes_on_the_results": {"notes": ["The formation energy is relative to hcp Y (ferromagnetic in r²SCAN, unlike the real metal; the moments lower it by about 40 meV per atom), antiferromagnetic δ-Mn (lower in r²SCAN than its usual form) and fcc Ir."]}, "run_times": {"relaxation_and_ground_state": ["r²SCAN single point, 10 runs (spin-polarised): from 7 s (6 atoms, 432 k-points, light settings) to 42 s (12 atoms, 256 k-points, light settings) on 4 vCPUs, summing to 3.9 min.", "r²SCAN single point, 5 runs (spin-polarised): from 8 s (6 atoms, 800 k-points) to 19 s (24 atoms, 128 k-points, light settings) on 16 vCPUs (AMD EPYC), summing to 71 s.", "r²SCAN relaxation, 2 runs (6 atoms, 7×7×7 k-mesh, spin-polarised, 6 steps): 20 to 36 s each on 4 vCPUs (Intel Xeon 6975P-C).", "r²SCAN relaxation (12 atoms, 200 k-points, spin-polarised, 5 steps): 14 s on 16 vCPUs (AMD EPYC).", "r²SCAN single point with band energies (6 atoms, 800 k-points, bands at 546 k-points, spin-polarised): 15 s on 16 vCPUs (AMD EPYC).", "r²SCAN single point with density of states (6 atoms, 192 k-points, 1,536-point k-mesh for the density of states, spin-polarised): 28 s on 4 vCPUs (AMD EPYC 9R45).", "r²SCAN+SOC single point with density of states (6 atoms, 192 k-points, 1,536-point k-mesh for the density of states): 9 s on one H100 GPU.", "Together these used 48 vCPU-minutes and 9 s of an H100."]}}